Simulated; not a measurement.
{"material": "amorphous Zn₆₃Ga₂₂Si₁₅ oxide", "nominal_atomic_percent": {"Ga": 9.73, "O": 55.75, "Si": 6.64, "Zn": 27.88}, "how_its_cells_were_made": "The learned potential PET-MAD-S 1.6 cooled 6 melts of about 102 atoms (starting temperature 2800 to 3000 K) at 61 to 65 K/ps, with its pressure corrected to DFT's, to 45% of their starting temperature, and then to 300 K in a few ps. VASP, in r²SCAN+rVV10 without spin, then relaxed each glass's atoms and volume at 0 K. Springs kept the hot anions from pairing. So fast a quench leaves more disorder than a real glass has, and the composition may really crystallise or unmix.", "cell": "Number 2 of 6. One cell's values scatter about the glass's.", "atoms_in_the_cell": {"Ga": 10, "O": 55, "Si": 6, "Zn": 28}, "structure": {"method": "A learned potential's quench, last relaxed in r²SCAN+rVV10 by our DFT code.", "cubic_cell_side_angstrom": 10.585, "positions_angstrom": {"Ga": [[8.06, 8.74, 6.63], [0.96, 7.56, 5.84], [5.54, 6.18, 1.21], [2.94, 2.65, 3.02], [7.48, 4.31, 0.09], [6.3, 0.22, 7.71], [5.71, 3.5, 7.9], [3.25, 8.31, 0.98], [9.92, 1.11, 5.63], [6.01, 7.67, 4.04]], "O": [[5.89, 4.37, 1.03], [1.6, 6.42, 4.55], [9.33, 5.12, 3.74], [0.76, 5.91, 1.59], [9.31, 8.4, 2.56], [3.77, 6.62, 1.64], [1.24, 7.22, 7.56], [6.05, 6.96, 10.27], [4.41, 8.76, 4.1], [10.08, 7.58, 10.22], [0.54, 10.21, 8.85], [1.89, 9.18, 5.3], [8.49, 0.47, 2.27], [1.4, 2.12, 9.01], [2.59, 8.27, 9.9], [8.58, 10.4, 5.44], [4.32, 3.44, 9.04], [1.93, 8.61, 2.25], [8.02, 10.15, 8.01], [9.87, 3.88, 9.7], [5.75, 1.34, 0.66], [8.31, 2.85, 0.97], [9.6, 1.31, 9.73], [1.95, 5.29, 9.68], [7.18, 3.62, 3.91], [5.84, 4.73, 6.56], [4.67, 9.51, 1.15], [0.3, 2.31, 1.2], [1.42, 3.42, 3.75], [6.88, 9.22, 3.12], [0.19, 0.29, 4.03], [3.42, 0.66, 10.18], [9.69, 1.9, 7.35], [4.67, 6.26, 4.56], [7.84, 9.18, 0.51], [3.31, 10.14, 7.27], [8.49, 5.74, 0.59], [8.6, 4.46, 6.19], [5.84, 1.85, 7.0], [4.27, 7.38, 7.51], [6.08, 9.68, 6.27], [9.82, 8.18, 5.94], [3.07, 3.37, 1.28], [7.62, 7.42, 8.02], [5.55, 10.03, 9.24], [2.73, 4.64, 6.91], [6.57, 6.53, 2.69], [0.98, 0.77, 6.67], [2.88, 0.92, 2.37], [3.11, 0.91, 5.05], [5.77, 1.18, 3.67], [7.27, 7.47, 5.37], [7.25, 3.81, 8.91], [9.44, 2.54, 4.51], [4.07, 3.39, 4.29]], "Si": [[4.9, 0.11, 0.02], [9.7, 2.61, 0.13], [8.1, 9.48, 2.08], [8.6, 3.95, 4.63], [2.3, 10.58, 6.09], [0.25, 1.17, 8.34]], "Zn": [[4.56, 10.41, 2.97], [10.57, 5.61, 10.33], [8.05, 7.35, 10.06], [9.73, 9.19, 4.31], [2.43, 3.72, 8.58], [5.61, 4.61, 4.28], [4.82, 1.88, 5.3], [10.09, 1.63, 2.83], [8.89, 3.56, 7.9], [2.55, 9.98, 9.01], [3.14, 7.21, 3.65], [2.08, 1.8, 0.43], [8.55, 10.3, 9.79], [4.2, 5.78, 6.42], [4.73, 3.02, 0.26], [2.74, 6.71, 8.64], [0.63, 5.16, 3.33], [7.36, 5.98, 6.64], [0.32, 7.84, 1.41], [2.27, 4.06, 5.28], [4.33, 8.8, 6.14], [8.44, 6.23, 2.47], [1.87, 10.2, 3.39], [6.89, 0.0, 4.64], [0.3, 8.32, 8.71], [5.72, 7.88, 8.67], [7.0, 1.92, 2.28], [2.49, 5.2, 0.94]]}}, "density": {"method": "The volume that VASP's r²SCAN+rVV10 gave after the learned potential's quench.", "known_error": "It was 4% from the measured density (root mean square) in 45 oxide glasses and dense films.", "g_per_cm3": 5.01}, "thermal_conductivity": {"method": "Calculated by the harmonic theory of Allen and Feldman, in r²SCAN+rVV10 without spin, by our plane-wave PAW DFT code. That relaxed the cell's atoms again at its volume, to 0.003 eV/Å, and found its force constants by perturbation theory, at 500 eV and Γ. They were interpolated to 4×4×4 wavevectors, with the long-ranged forces of the Born charges. A mode's diffusivity sums its couplings to the others by the heat flux, and we gave that sum's delta function a Gaussian's standard deviation of 1 meV, which is four spacings of the lower half of the modes. The modes have Bose–Einstein statistics, and the structure is frozen at every temperature. Anharmonicity, the long free paths of sound waves, any electrons' heat and a film's interfaces are left out.", "known_error": "It usually reads low, and it failed its check on films. For about 55 bulk oxide glasses at room temperature, it gave a median 0.8 of the measured value, and 0.65 to 1.1 for eight in ten. About a quarter of those were measured as diffusivities, which we multiplied by our own heat capacities. For 19 oxide and nitride films the median was 0.8 too, but that range was 0.5 to 1.6, and it predicted the changes between one laboratory's films no better than assuming none. In–Zn and In–Ga–Zn oxides read 0.45 to 0.75, and no oxide of Hf or Zr could be checked. Other temperatures are nearly unchecked, and the cold values can be much lower still, as Si₃N₄'s was at 100 K.", "at_300_k_w_per_m_k": 0.738, "along_x_y_and_z_at_300_k_w_per_m_k": [0.736, 0.691, 0.786], "by_temperature_w_per_m_k": {"100 K": 0.445, "150 K": 0.568, "200 K": 0.646, "250 K": 0.7, "300 K": 0.738, "400 K": 0.785, "500 K": 0.811, "600 K": 0.827}}, "dielectric_response": {"method": "Perturbation theory in r²SCAN+rVV10 by our DFT code, on a shifted 2×2×2 mesh, with the ions' part from the harmonic modes at Γ. One soft mode can dominate that part in a cell.", "known_error": "These weren't themselves checked against measurements. In 356 oxide cells both constants were a median 2% above those of a method in VASP, whose static constant erred by about 25% against measured oxides. That one was 1.6 to 1.8 times too high for five of nine films with much La or Zr, and only 0.4 to 0.6 of the four highest measured constants, those of Nb₂O₅, SrTa₂O₆, LaLuO₃ and a bismuth borate.", "electronic_dielectric_constant": 3.59, "static_dielectric_constant": 12.7, "mean_born_charges_e": {"Ga": 2.86, "O": -1.95, "Si": 3.28, "Zn": 2.1}}, "run_times": ["r²SCAN+rVV10 relaxation, perturbation theory with a field and Allen–Feldman sums in our DFT code (99 atoms): 545 s on 16 vCPUs (AMD EPYC)."]}